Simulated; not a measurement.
{"formula": "Zn2NiAsO6", "space_group": "C2/c", "property": "orbital make-up of the electronic states", "method": {"name": "r²SCAN+U (U = 2.4 eV on Ni), with Löwdin's projections of the states", "program": "our DFT code", "known_error": "In our tests on eleven compounds of Cr to Ni, VASP's U, which acts on other orbitals than our DFT code's, gave the d states 1 to 9 points more of the valence edge, in one made the lowest empty state another band's, and moved the d states' centre up by up to 0.4 eV and the anion's p down by up to 0.6 in the five where those were compared, while another choice of orbitals often changes a share by 10 to 60% of itself."}, "notes": ["Our DFT code projects the states on free atoms' orbitals, made orthogonal by Löwdin's method, and our own script averages over energy, so counts and shares are approximate.", "A shell's centre is the mean energy of the middle 80% of its filled states, over all its element's atoms, and its marks are the means around their 10% and 90% points. Its count includes its share of the bonds, so a formally empty shell has one too.", "What a shell has below the lowest energy that is counted, as in the 2s bands of N, O and F, is left out, so its count can be short.", "In our tests against measurement (in arXiv:1505.05245 and arXiv:2007.11150), r²SCAN put the d states of Zn and Cd 1.6 to 3.2 eV too high.", "Energies are from the valence-band top, and states are counted down to −12 eV, or −17 for Zn 3d and As 4s. A shell may have gaps between its marks, so its centre is a mean and needn't be a level. Weight in a distant band can pull a mark far out, and the centre too.", "The U lowers the filled states of the shell that it acts on and raises the empty ones, so these figures depend on its size.", "The shares of the highest filled and the lowest empty state are means over any states that are degenerate with them. Those within 0.3 eV can differ, since a flatter band nearby can outweigh that state.", "The rest of the states lies in shells that aren't named, such as most elements' outer s, or in no orbital, as between the atoms. Most metals' empty p shells aren't projected on, so their neighbours' counts and shares take in part of that weight.", "The remaining notes are on the crystal's structure and ground state.", "In our tests on oxides, the gap in r²SCAN with a U missed measured ones by 0.5 eV on average, and was about as often too wide as too narrow.", "r²SCAN+U can choose the wrong magnetic order, or give one to a crystal that really has none."], "caution": "The crystal's structure or ground state is in some doubt; see the notes after the results.", "values": {"filled_shells": {"Zn 3d": {"electrons_per_atom": 9.9, "centre_eV": -4.57, "lower_mark_eV": -5.8, "upper_mark_eV": -2.4}, "Ni 3d": {"electrons_per_atom": 8.1, "centre_eV": -3.3, "lower_mark_eV": -5.8, "upper_mark_eV": -1.3}, "As 4s": {"electrons_per_atom": 0.6, "centre_eV": -9.83, "lower_mark_eV": -10.1, "upper_mark_eV": -6.5}, "As 4p": {"electrons_per_atom": 1.1, "centre_eV": -5.91, "lower_mark_eV": -7.0, "upper_mark_eV": -2.9}, "O 2p": {"electrons_per_atom": 5.1, "centre_eV": -3.24, "lower_mark_eV": -6.7, "upper_mark_eV": -0.7}}, "shares_within_0.3_eV_of_the_valence_band_top_percent": {"O 2p": 73, "Ni 3d": 20, "Zn 3d": 4, "the rest": 2}, "shares_within_0.3_eV_of_the_conduction_band_bottom_percent": {"O 2p": 55, "Ni 3d": 38, "Zn 3d": 1, "As 4p": 1, "the rest": 5}, "shares_of_the_highest_filled_state_percent": {"O 2p": 73, "Ni 3d": 21, "Zn 3d": 4, "the rest": 2}, "shares_of_the_lowest_empty_state_percent": {"O 2p": 51, "Ni 3d": 40, "As 4p": 1, "Zn 3d": 1, "the rest": 6}}, "structure": {"cell": {"a": 9.446, "b": 8.492, "c": 5.14, "beta": 94.99}, "sites": [["Zn", "8f", 0.1855, 0.0987, 0.291], ["Ni", "4e", 0, 0.4162, 0.25], ["As", "4e", 0, 0.7582, 0.25], ["O", "8f", 0.0992, 0.2629, 0.0743], ["O", "8f", 0.1063, 0.4137, 0.6253], ["O", "8f", 0.1262, 0.1065, 0.6457]], "relaxed_in": "r²SCAN+U (U = 2.4 eV on Ni)", "starting_structure": "a calculated one from the Alexandria database"}, "ground_state": {"method": "r²SCAN+U", "program": "our DFT code", "energy_above_hull_meV_per_atom": 18, "magnetic_order": "antiferromagnetic"}, "notes_on_the_results": {"notes": ["The remaining notes are on the crystal's structure and ground state.", "The electrons with a U may settle in several states, and this is the lowest that a search found in this cell."]}, "run_times": {"this_property": ["Our DFT code, r²SCAN+U single point with density of states (40 atoms, 45 k-points, 462-point k-mesh for the density of states, spin-polarised): 4.8 min on 16 vCPUs (AMD EPYC)."]}}